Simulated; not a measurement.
{"film": "amorphous In–Ga–Zn oxide (In:Ga:Zn = 2:1:1)", "defect": "an oxygen vacancy", "method": "Plane-wave PAW DFT in VASP 6.6.1, with the potentials In_d, Ga_d_GW, Zn, O and H, at 450 eV, in a periodic amorphous cell of about 72 metal atoms, made self-consistent at the one k-point (¼, ¼, ¼). Each run begins with a rough one in PBEsol, which in a charged cell gives a BRMIX warning, as it starts from neutral atoms. Every run is a single point at a structure that r²SCAN relaxed in our DFT code, in a cell that a learned potential had quenched. A defect's structure is a minimum from a search about one site. It needn't be the lowest there, nor its charge the stable one. The cell has one defect for about 100 O, and a uniform background cancels any charge. Its O are matched to the perfect film's by the least movement, which also names any vacant site, and a distance from the defect is from the nearest of that site and its H. r²SCAN and LAK are meta-GGAs, and HSE06 is a screened hybrid. A quadrupole coupling, as NMR sees it, is C_Q = eQV_zz/h, where V_zz is the largest principal value in size of the electric field gradient at the nucleus, with the atoms at rest and no spin. η is that tensor's asymmetry, from 0 to 1, and near 1 the sign of C_Q means little. Q is 2.85783 for ²H, −25.58 for ¹⁷O, 772 for ¹¹⁵In, 107 for ⁷¹Ga and 122 for ⁶⁷Zn, in mb (Pyykkö, Mol. Phys. 116, 1328, 2018), the last good to 8%. The cores are frozen, so their polarisation is left out. The atoms described are any H, any hydroxyl's O, the nearest metal to any H on metal and, where electrons are trapped, the nearby metal or pair of metals whose spheres gain most s electrons in r²SCAN. Beside an H, those must also match the metals that hold the electrons in our DFT code. If that leaves no O or no metal, the most changed one is added, which is that within 4 Å whose 1s level the defect moves most, up or down. In, Ga and Zn count as bonded to O within 2.65, 2.35 and 2.5 Å, and to H within 2.45, 2.2 and 2.25, and H to O within 1.3.", "film's_making": "The film is modelled by 8 cubic, periodic and stoichiometric cells of 171 atoms, with no surface and no hydrogen of their own. A learned potential cooled each from a melt, at 10 K/ps from 1,900 to 700 K, at no pressure. r²SCAN relaxed the cells to zero pressure, though a cube keeps a shear stress of about 1 GPa, and aged them: it put a vacancy (neutral, and +2) or a proton at each O, or a hydride beside each metal atom, relaxed, undid that and relaxed again, and kept any form that was over 0.04 eV lower with no O–O or metal–metal bond. A wider search can still find lower ones. A sputtered or ALD film isn't made so, and its structure may differ.", "known_errors": "Against PySCF's r²SCAN with all electrons in 11 small molecules, the gradients at In, Ga and Zn were on average 10 to 12% too small with the usual potentials, and 2 to 4% with semicore ones, which free the next s and p shells. With either they were about 4% too small at O, and 3% too large at H. In four cells of amorphous InGaZnO₄, semicore potentials raised In's by 10%, Ga's by 9% and Zn's by 4%. No value here is corrected for that. In five defects' cells with the usual potentials, a cutoff of 600 eV or four k-points moved an element's in r²SCAN by under 1% on average. No larger cell was tried, and no second code has repeated a film.", "lab_check": "Against seven measured couplings of Zn, Ga and O in crystalline oxides and hydroxides, r²SCAN's median miss was 20%, which misses our bar of 15%, LAK's 20% and HSE06's 18%. r²SCAN's were 20 to 26% too small at three Ga, 43% at the one Zn, and up to 17% too large at three O. With semicore potentials, which we tried afterwards, its median miss was 18%. We found none at In or H, or in a film.", "series": "Quadrupole couplings: oxygen vacancies in amorphous In–Ga–Zn oxide (In:Ga:Zn = 2:1:1)", "cell": {"name": "cell 4, site 132", "atoms_with_no_defect": "In36 Ga18 Zn18 O99", "side_Å": 13.0, "film's_density_g/cm³": 6.1}, "charge": "+2", "metals_about_the_vacant_site_in_the_perfect_film": "In2Zn", "atoms_within_4_Å_of_the_defect_or_described_below,_by_their_numbers_in_this_cell,_xyz_in_Å": "the vacant site: 0.00 0.00 0.00; In 14: -0.61 2.02 0.67; Zn 59: 1.67 -0.63 1.53; O 103: 0.82 1.01 1.98; In 31: 1.80 0.29 -1.58; O 152: -0.12 0.42 -2.42; O 165: 1.28 2.27 -0.49; O 132: 1.05 -2.33 0.98; O 138: -1.80 -2.02 0.75; O 113: 2.87 0.15 0.20; In 34: 0.44 -2.97 -0.88; O 86: -2.22 1.01 1.97; Zn 67: -0.53 -2.27 2.13; O 111: 1.79 -1.82 -2.03; Zn 64: 2.59 1.88 1.13; Ga 49: -0.84 -1.10 -3.17; O 83: -1.20 -2.55 -2.07; In 20: -3.36 -0.65 0.88; O 75: -2.00 3.06 -0.35", "about_this_form": ["The perfect film here is a lower form of the cell, to which the search for this defect led."], "nuclei": [{"nucleus": "¹⁷O of atom 152", "is": "the most changed O within 4 Å", "neighbours_(and_how_many_O_each_metal_has)": "Ga at 1.84 Å (4 O), Zn at 2.01 Å (4 O), In at 2.10 Å (5 O)", "from_the_defect_Å": 2.46, "in_the_perfect_film": "Ga at 1.81 Å (4 O), Zn at 1.93 Å (4 O), In at 2.12 Å (6 O)", "moved_from_there_Å": 0.3, "in_the_perfect_film_in_r²SCAN": {"C_Q_MHz": 4.8, "η": 0.71}, "C_Q_MHz": {"r²SCAN": 4.0, "LAK": 3.67, "HSE06": 4.19}, "η": {"r²SCAN": 0.75, "LAK": 0.78, "HSE06": 0.78}}, {"nucleus": "⁶⁷Zn of atom 59", "is": "the most changed metal within 4 Å", "neighbours": "O at 1.89, 1.90, 1.95 and 1.98 Å; nearest metal Zn at 2.70 Å", "from_the_defect_Å": 2.35, "in_the_perfect_film": "O at 1.89, 1.90, 1.94 and 1.99 Å; nearest metal Zn at 2.76 Å", "moved_from_there_Å": 0.39, "in_the_perfect_film_in_r²SCAN": {"C_Q_MHz": -17.2, "η": 0.52}, "C_Q_MHz": {"r²SCAN": -18.3, "LAK": -18.5, "HSE06": -19.3}, "η": {"r²SCAN": 0.72, "LAK": 0.72, "HSE06": 0.69}}], "other_atoms_within_4_Å": {"columns": "the atom (and its neighbours), its distance from the defect in Å, C_Q in MHz in the perfect film in r²SCAN, the same here in r²SCAN, LAK and HSE06, and η here in r²SCAN", "rows": ["In 14 (5 O) 2.21 -346 -307 -303 -330 0.55", "O 103 (In2Zn2) 2.37 -2.81 2.95 2.73 3.06 0.15", "In 31 (5 O, was 6 O) 2.41 165 -159 -158 -169 0.46", "O 165 (In3Zn) 2.66 3.68 -3.01 -2.86 -3.19 0.50", "O 132 (In2Zn2) 2.74 -2.33 -3.04 -2.85 -3.20 0.72", "O 138 (In2Zn) 2.81 3.33 3.02 2.81 3.21 0.70", "O 113 (In2Zn2) 2.88 -1.95 -2.59 -2.34 -2.82 0.38", "In 34 (4 O) 3.13 -203 -195 -194 -207 0.72", "O 86 (In4) 3.13 -1.50 -1.89 -1.84 -1.97 0.78", "Zn 67 (4 O) 3.16 46.9 48.4 49.2 48.7 0.18", "O 111 (In2Ga) 3.26 5.31 5.49 5.05 5.77 0.32", "Zn 64 (5 O, was 4 O) 3.40 -23.7 -24.1 -24.7 -25.0 0.77", "Ga 49 (4 O) 3.46 27.4 26.3 26.5 27.3 0.20", "O 83 (In2Ga) 3.50 5.95 5.72 5.25 6.05 0.39", "In 20 (5 O) 3.53 322 -309 -305 -328 0.90", "O 75 (In3) 3.68 5.51 5.62 5.15 5.93 0.64"]}, "run_times": ["r²SCAN ground state, with core levels and field gradients, in VASP, 2 runs (170 to 171 atoms): 461 to 600 s each on 16 vCPUs (AMD EPYC).", "LAK ground state, with core levels and field gradients, in VASP (170 atoms): 728 s on 16 vCPUs (AMD EPYC).", "HSE06 ground state, with core levels and field gradients, in VASP (170 atoms): 3,854 s on 16 vCPUs (AMD EPYC)."]}